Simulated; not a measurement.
{"formula": "CoNiZnGe", "space_group": "F-43m", "property": "magnetic ground state among collinear orders", "method": {"name": "r²SCAN", "program": "dft", "known_error": "On metals of V to Ni other than oxides and halides in our tests, it told rightly whether a magnet has a net moment or is an antiferromagnet in 82 of 96, made strong magnets' net moments 14% too large on average, and gave moments to 13 of 22 that have no magnetic order. Its competing phases and elements may have used any of our builds. Put on one zero, their energies agreed within 0.13 meV per atom in nine of ten, but about one magnetic run in fifty ended in another state."}, "notes": ["The moments are spins alone, and a site's is that within a sphere whose radius is about 0.4 of its atom's shortest bond.", "The polarisation is averaged over about 0.1 eV.", "Moments that are too large can reverse the polarisation's sign, as they do in iron.", "r²SCAN puts the magnetic metals Cr, Fe and Co too low in energy beside many of their compounds, so one that has been made can seem unstable, most of all where that element is among its competing phases.", "In our tests r²SCAN made most magnetic metals' net moments too large, a few by over half. A weak moment can be several times too large, and even a large one may not be real."], "caution": "Some of these results are doubtful; see the notes after them.", "structure": {"cell": {"a": 5.742}, "sites": [["Co", "4a", 0, 0, 0], ["Ni", "4b", 0.5, 0.5, 0.5], ["Zn", "4c", 0.25, 0.25, 0.25], ["Ge", "4d", 0.75, 0.75, 0.75]], "relaxed_in": "r²SCAN", "starting_structure": "a calculated one from the Alexandria database"}, "values": {"magnetic_order": "ferromagnetic", "kind_of_order_is_decided_in_this_method": true, "net_moment_μB_per_formula_unit": 1.43, "magnetisation_T": 0.35, "site_moments_μB": {"Co": 1.24, "Ni": 0.31}, "spin_polarisation_at_fermi_level_percent": 18, "list_of_orders": [{"order": "parallel spins", "energy_meV_per_magnetic_atom": 0}, {"order": "spins opposed in 2/3 of the Co–Co pairs at 4.06 Å and none at 5.74 Å", "energy_meV_per_magnetic_atom": 39}, {"order": "spins opposed in 1/3 of the Co–Co pairs at 4.06 Å and 1/3 at 5.74 Å", "energy_meV_per_magnetic_atom": 45}, {"order": "spins opposed in 2/3 of the Co–Co pairs at 4.06 Å and 1/3 at 5.74 Å", "energy_meV_per_magnetic_atom": 64}]}, "ground_state": {"method": "r²SCAN", "program": "dft", "energy_above_hull_meV_per_atom": 51}, "notes_on_the_results": {"notes": ["By their coarse meshes of k-points, the list's energies can be several meV off.", "This is the lowest state found from seven collinear starts. The list's distances and energies, per Co, are from rougher runs with fewer k-points, on the structure relaxed from parallel spins. With the two compared states relaxed and with the full k-points, the best other state lies 37 meV per Co higher. The list leaves out further states, from +110 up."]}}